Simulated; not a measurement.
{"formula": "Ba2SrCa6", "space_group": "C2/m", "property": "Bader charges", "method": {"name": "r²SCAN, with Bader's analysis of the density", "program": "our DFT code", "known_error": "In our tests on over 100 crystals, our DFT code's and VASP's mean charges of an element differed by 0.01 e in the median, and by about 0.3 e at most, in perchlorates, where our DFT code's match a calculation with all the electrons."}, "notes": ["A Bader charge is not an oxidation state: in a salt it's usually smaller, and in an alloy it also counts how the atoms share the space.", "Our own script averages the atoms' charges, and gives any maximum of the density on a bond between two like atoms of a non-metal or metalloid to those atoms.", "Electrons between the atoms, as in an electride, count as an atom's unless the density has a maximum there."], "caution": "Some of these results are doubtful; see the notes after them.", "values": {"mean_charges_e": {"Ba": 0.55, "Sr": 0.49, "Ca": null}, "mean_basin_volumes_Å3": {"Ba": 47.6, "Sr": 43.7, "Ca": 48.3}, "electrons_outside_the_atoms_per_formula_unit": null}, "structure": {"cell": {"a": 20.751, "b": 4.193, "c": 10.529, "beta": 102.44}, "sites": [["Ba", "4i", 0.4233, 0, 0.6321], ["Sr", "2a", 0, 0, 0], ["Ca", "4i", 0.1058, 0, 0.7265], ["Ca", "4i", 0.251, 0, 0.3418], ["Ca", "4i", 0.3223, 0, 0.9642]], "relaxed_in": "r²SCAN", "starting_structure": "a calculated one from the Alexandria database"}, "ground_state": {"method": "r²SCAN", "program": "our DFT code", "energy_above_hull_meV_per_atom": 18, "magnetic_order": "ferromagnetic", "kind_of_order_is_decided_in_this_method": false}, "notes_on_the_results": {"notes": ["The density has maxima away from the nuclei, whose 0.95 electrons per formula unit belong to no atom.", "Some are so faint that a small change of the density could remove them. Ca has −0.11 e with them and about −0.27 without, so its charge is not settled.", "The basins leave out 4% of the cell, where the density is under 0.001 electrons per bohr³ or belongs to no atom.", "The remaining notes are on the crystal's structure and ground state.", "DFT often gives a metal weak moments that the real one lacks, so this one's may not be real."]}, "run_times": {"this_property": ["Our DFT code, r²SCAN single point with Bader charges, 2 runs (9 atoms, 192 k-points, spin-polarised): 4.0 to 7.7 min each on 16 vCPUs (AMD EPYC)."]}}